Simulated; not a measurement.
{"material": "amorphous Hf₅₆Ta₄₄ oxide", "family": "amorphous high-κ oxides", "design": {"base": "Ta", "second": "Hf", "second_percent": 56, "third": null, "third_percent": 0, "fourth": null, "fourth_percent": 0, "nitrogen": 0}, "nominal_atomic_percent": {"Hf": 17.39, "O": 68.94, "Ta": 13.66}, "method": "One cell of this glass, which learned potentials quenched from the melt and DFT then relaxed. One cell's values scatter about the glass's. Springs kept the hot anions from pairing. So fast a quench leaves more disorder than a real glass has, and the composition may really crystallise or unmix. VASP then calculated the cells in r²SCAN+rVV10 at one k-point, without spin. A cell counts as relaxed if no force is over 0.15 eV/Å. A learned potential proposes how the ions follow a strain or a field, and directions in which it slides are pinned. That can leave one cell's modulus a fifth too high. The moduli are Voigt's averages, an upper bound. Neighbours are counted within 1.32 times the cation's usual distance to its three nearest anions, and their means are over the cations. The mean bond length averages each kind of bond's median. The formation energy is from the elements' crystals and molecules, whose runs had their own cutoff and k-meshes, with no correction. The electrons' responses are plain r²SCAN's. The spectrum is of independent electrons on a finer mesh, with the empty bands raised by HSE06's shift. Tauc's line is fitted where α is 30,000 to 200,000 per cm, and no gap is given where it ends well below the cells' lowest transitions. The index is at 633 nm, from ε∞ in a finite field, with that spectrum's dispersion.", "check_against_measurements": {"summary": "Against measurements on dense films and bulk glasses of oxides and oxynitrides, this method's mean error, and its root-mean-square error in a change, were: density 1% low and 5% (45 cases); Young's modulus 18% low and 21% (29 cases); index 1% high and 3% (34 cases); dielectric constant κ 3% low and 37% (76 cases); Tauc gap 13% low and 23% (31 cases, and 1 with no value). Over amorphous materials of all sorts, they were 1% high and 2% for 50 bond lengths, and 1% high and 13% for 53 coordination numbers. No formation energy or thermal conductivity was compared.", "properties": {"density": {"bar": "met", "least_change_taken_as_resolved": "12%"}, "Young's modulus": {"bar": "missed, with an error in a change of 21% (23% among films), against a bar of 11% and 64% for predicting no change", "least_change_taken_as_resolved": "26%"}, "refractive index": {"bar": "missed, with an error in a change of 4.1% among films, against a bar of 3.5% and 19% for predicting no change", "least_change_taken_as_resolved": "7%"}, "dielectric constant κ": {"bar": "missed, with an error in a change of 37% (45% among films), against a bar of 15% and 90% for predicting no change", "least_change_taken_as_resolved": "57%"}, "Tauc gap": {"bar": "missed, with an error in a change of 23%, against a bar of 9% and 39% for predicting no change", "least_change_taken_as_resolved": "26%"}, "mean bond length": {"bar": "missed, with an error in a change of 2.7% among films, against a bar of 2% and 22% for predicting no change", "least_change_taken_as_resolved": "4%"}, "mean coordination number": {"bar": "missed, with an error in a change of 13% (15% among films), against a bar of 10% and 69% for predicting no change", "least_change_taken_as_resolved": "17%"}}}, "atoms_in_the_cell": {"Hf": 18, "O": 71, "Ta": 14}, "density_g_per_cm3": 8.605, "youngs_modulus_gpa": 116.745, "mean_coordination": 6.219, "mean_bond_length_angstrom": 2.067, "formation_energy_ev_per_atom": -3.373, "bulk_modulus_gpa": 90.615, "shear_modulus_gpa": 45.416, "failures": [], "structure_from_the_learned_potential": {"cubic_cell_side_angstrom": 11.066, "positions_angstrom": {"Hf": [[7.424, 0.739, 10.314], [10.778, 10.91, 3.898], [4.57, 8.518, 5.854], [7.33, 4.619, 2.768], [10.709, 4.444, 8.19], [2.019, 1.5, 2.161], [8.395, 2.157, 6.975], [3.056, 5.418, 7.593], [8.28, 9.639, 2.448], [5.948, 6.876, 8.511], [4.54, 10.324, 9.267], [1.137, 4.763, 2.426], [9.646, 7.545, 8.492], [7.282, 8.361, 10.943], [0.32, 2.671, 5.407], [3.246, 0.195, 4.73], [5.107, 2.929, 8.782], [9.881, 2.351, 1.619]], "O": [[4.236, 3.912, 6.888], [4.823, 9.955, 4.424], [2.687, 10.147, 10.005], [8.157, 2.636, 2.816], [2.596, 9.389, 5.617], [3.144, 1.854, 0.461], [1.885, 7.64, 10.588], [8.744, 0.728, 8.503], [8.332, 5.763, 4.125], [6.348, 8.761, 1.939], [0.152, 1.832, 3.266], [1.676, 10.859, 3.385], [5.498, 10.988, 0.295], [6.472, 8.75, 6.738], [6.73, 4.847, 6.133], [0.631, 1.77, 0.67], [9.273, 0.473, 2.506], [8.048, 10.246, 0.464], [10.64, 2.262, 7.455], [2.089, 6.876, 6.518], [2.342, 3.251, 2.872], [0.163, 10.392, 5.796], [6.562, 10.742, 8.829], [6.166, 4.832, 8.981], [1.435, 1.438, 9.123], [9.342, 3.973, 6.322], [0.697, 9.601, 0.811], [1.809, 4.469, 0.424], [7.843, 6.682, 7.544], [0.064, 4.437, 4.333], [4.683, 6.696, 6.944], [10.423, 4.177, 1.819], [6.397, 2.524, 7.315], [3.912, 9.022, 1.823], [0.586, 6.676, 1.818], [3.973, 6.279, 9.274], [6.263, 6.13, 1.996], [2.068, 5.923, 3.921], [9.216, 1.647, 10.845], [10.833, 10.704, 9.557], [3.899, 0.725, 2.771], [7.315, 6.495, 10.277], [10.413, 8.013, 10.376], [4.154, 9.52, 7.564], [10.293, 6.205, 6.903], [7.585, 0.328, 6.197], [8.616, 10.204, 4.351], [6.615, 2.587, 10.155], [9.673, 1.461, 5.141], [7.339, 2.52, 5.135], [7.921, 4.284, 0.749], [4.602, 1.663, 5.217], [4.586, 7.266, 4.089], [1.245, 4.354, 6.607], [5.72, 4.001, 3.797], [9.335, 8.98, 7.001], [8.755, 3.378, 8.73], [4.3, 1.19, 8.925], [8.14, 8.789, 9.156], [9.51, 5.608, 9.403], [3.289, 3.827, 9.372], [10.309, 9.179, 2.811], [1.865, 1.547, 5.447], [5.539, 8.408, 9.888], [1.409, 5.534, 8.945], [0.611, 8.517, 8.175], [3.635, 6.302, 1.157], [0.151, 7.706, 4.984], [6.724, 0.137, 2.899], [8.728, 7.848, 1.392], [0.081, 3.33, 9.834]], "Ta": [[7.761, 9.927, 7.397], [4.819, 7.298, 2.29], [0.881, 5.93, 5.29], [5.065, 10.483, 2.059], [1.047, 9.367, 10.025], [2.614, 5.991, 10.572], [5.511, 3.229, 5.538], [7.974, 1.039, 4.098], [7.825, 4.583, 9.996], [10.674, 8.074, 1.244], [2.023, 2.709, 10.36], [8.364, 5.578, 6.005], [0.922, 8.812, 6.293], [10.522, 1.482, 9.302]]}}, "structure_relaxed_by_dft": {"cubic_cell_side_angstrom": 10.992, "positions_angstrom": {"Hf": [[7.422, 0.723, 10.265], [10.754, 10.814, 3.981], [4.721, 8.241, 5.653], [7.25, 4.572, 2.685], [10.586, 4.476, 8.102], [2.059, 1.513, 2.219], [8.336, 2.119, 6.935], [3.074, 5.355, 7.535], [8.281, 9.541, 2.51], [5.814, 6.973, 8.64], [4.661, 10.176, 9.428], [1.157, 4.776, 2.439], [9.377, 7.573, 8.371], [7.332, 8.231, 0.007], [0.349, 2.703, 5.36], [3.265, 0.196, 4.797], [5.039, 2.851, 8.717], [9.842, 2.332, 1.653]], "O": [[4.146, 3.792, 6.81], [4.663, 9.769, 4.157], [2.686, 9.66, 9.297], [8.091, 2.616, 2.795], [2.967, 9.46, 6.057], [3.172, 1.814, 0.497], [1.355, 7.489, 10.703], [8.682, 0.81, 8.495], [8.197, 5.751, 4.024], [6.34, 8.672, 1.996], [0.191, 1.815, 3.316], [1.737, 10.756, 3.437], [5.476, 10.906, 0.308], [6.651, 8.649, 5.689], [6.583, 4.835, 6.015], [0.681, 1.828, 0.719], [9.251, 0.49, 2.548], [8.045, 10.143, 0.488], [10.597, 2.312, 7.366], [2.097, 6.88, 6.522], [2.357, 3.275, 2.922], [0.366, 10.357, 5.887], [6.509, 10.797, 8.748], [6.008, 4.794, 8.93], [1.442, 1.403, 9.074], [9.176, 4.007, 6.325], [0.772, 9.663, 0.689], [1.776, 4.444, 0.415], [7.617, 6.706, 7.414], [0.015, 4.488, 4.312], [4.664, 6.556, 6.883], [10.376, 4.161, 1.842], [6.362, 2.548, 7.274], [3.868, 8.964, 1.698], [0.501, 6.677, 2.029], [3.81, 6.408, 9.227], [6.187, 6.045, 1.806], [2.105, 5.891, 3.962], [9.194, 1.643, 10.818], [10.738, 10.676, 9.374], [3.927, 0.798, 2.807], [7.218, 6.401, 10.212], [9.999, 8.179, 10.28], [5.252, 8.946, 7.726], [10.13, 6.256, 6.753], [7.416, 0.326, 6.142], [8.716, 10.132, 4.385], [6.568, 2.57, 10.079], [9.627, 1.452, 5.171], [7.321, 2.541, 5.094], [7.902, 4.22, 0.718], [4.701, 1.518, 5.252], [4.572, 7.083, 3.961], [1.218, 4.397, 6.542], [5.634, 3.916, 3.698], [9.043, 9.075, 7.023], [8.759, 3.326, 8.714], [4.225, 1.086, 8.95], [7.627, 8.564, 8.987], [9.352, 5.619, 9.238], [3.256, 3.851, 9.293], [10.356, 9.197, 2.72], [1.922, 1.614, 5.42], [5.409, 8.305, 10.299], [1.34, 5.541, 8.844], [0.432, 8.368, 8.105], [3.47, 6.293, 1.125], [0.349, 7.857, 4.977], [6.72, 0.068, 2.954], [8.749, 7.75, 1.508], [0.124, 3.355, 9.733]], "Ta": [[7.296, 9.694, 7.153], [4.771, 7.235, 2.145], [0.837, 5.976, 5.256], [5.01, 10.38, 2.166], [0.946, 9.33, 9.833], [2.416, 5.989, 10.468], [5.484, 3.205, 5.469], [7.949, 1.031, 4.097], [7.689, 4.505, 9.893], [10.693, 8.067, 1.186], [2.035, 2.658, 10.308], [8.213, 5.606, 5.914], [1.169, 8.787, 6.386], [10.414, 1.56, 9.212]]}}, "run_times": ["melt and quench on the learned potential PET-MAD-S 1.6, 5 runs (100 to 103 atoms): 4,018 to 9,391 s each on 4 vCPUs (AMD EPYC, Intel Xeon).", "r²SCAN+rVV10 relaxation in VASP, 6 runs (100 to 103 atoms): 457 to 1,169 s each on 16 vCPUs (AMD EPYC, Intel Xeon).", "r²SCAN response to a field in VASP, 4 runs (100 to 103 atoms): 1,291 to 4,240 s each on 16 vCPUs (AMD EPYC, Intel Xeon).", "r²SCAN+rVV10 force constants in VASP, 4 runs (100 to 103 atoms): 570 to 1,103 s each on 16 vCPUs (AMD EPYC, Intel Xeon).", "r²SCAN+rVV10 elastic constants in VASP, 6 runs (100 to 103 atoms): 937 to 2,119 s each on 16 vCPUs (AMD EPYC, Intel Xeon).", "HSE06 levels in VASP, 4 runs (100 to 103 atoms): 231 to 431 s each on 16 vCPUs (AMD EPYC, Intel Xeon).", "r²SCAN optical spectrum in VASP, 4 runs (100 to 103 atoms): 544 to 1,282 s each on 16 vCPUs (AMD EPYC, Intel Xeon).", "melt and quench on the learned potential PET-MAD-S 1.6 (with VASP's single points, to correct its pressure) (103 atoms): 4,608 s on 4 vCPUs (Intel Xeon)."]}